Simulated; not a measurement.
{"formula": "BaWF7", "space_group": "P2_1/m", "property": "Bader charges", "method": {"name": "r²SCAN+U (U = 3 eV on W), with Bader's analysis of the density", "program": "our DFT code", "known_error": "In our tests on over 100 crystals, our DFT code's and VASP's mean charges of an element differed by 0.01 e in the median, and by about 0.3 e at most, in perchlorates, where our DFT code's match a calculation with all the electrons."}, "notes": ["A Bader charge is not an oxidation state: in a salt it's usually smaller, and in an alloy it also counts how the atoms share the space.", "Our own script averages the atoms' charges, and gives any maximum of the density on a bond between two like atoms of a non-metal or metalloid to those atoms.", "The values leave out spin–orbit coupling.", "The remaining notes are on the crystal's structure and ground state.", "The gap in r²SCAN+U may be too narrow, but a U on Mo or W can also open a gap in a crystal that is really a metal.", "The magnetic orders were compared without spin–orbit coupling, which is strong on W, and can change which is lowest.", "r²SCAN+U can choose the wrong magnetic order, or give one to a crystal that really has none.", "A U can give moments to a compound with one d electron that really has none, as it does the metal SrVO₃, and VO₂, whose ions really pair."], "caution": "The crystal's structure or ground state is in some doubt; see the notes after the results.", "values": {"mean_charges_e": {"Ba": 1.8, "W": 3.19, "F": -0.71}, "mean_basin_volumes_Å3": {"Ba": 23.5, "W": 9.4, "F": 13.8}}, "structure": {"cell": {"a": 5.029, "b": 7.491, "c": 6.912, "beta": 94.13}, "sites": [["Ba", "2e", 0.0339, 0.25, 0.2986], ["W", "2e", 0.4561, 0.25, 0.7751], ["F", "2e", 0.1499, 0.25, 0.9326], ["F", "2e", 0.5799, 0.25, 0.5104], ["F", "2e", 0.6128, 0.25, 0.0441], ["F", "4f", 0.2013, 0.0799, 0.6434], ["F", "4f", 0.321, 0.5421, 0.2064]], "relaxed_in": "r²SCAN+U (U = 3 eV on W)", "starting_structure": "a guess, made by putting other elements into another crystal's structure, and relaxing or resizing it with learned potentials"}, "ground_state": {"method": "r²SCAN+U", "program": "our DFT code", "energy_above_hull_meV_per_atom": 0, "magnetic_order": "ferromagnetic", "kind_of_order_is_decided_in_this_method": false}, "notes_on_the_results": {"notes": ["The remaining notes are on the crystal's structure and ground state.", "Learned potentials relaxed some other structures of this formula and put them higher, and DFT didn't calculate them, so one may still be lower.", "The magnetic order is undecided, since the lowest states are too close to rank with confidence.", "The gap depends on the order: in r²SCAN+U and on the same k-points, another state, with opposed spins and no net moment, has a gap that is 0.07 eV wider."]}, "run_times": {"this_property": ["Our DFT code, r²SCAN+U single point with Bader charges (18 atoms, 160 k-points, spin-polarised): 30 s on 16 vCPUs (AMD EPYC)."]}}